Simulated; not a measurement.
{"material": "amorphous W₅₀Nb₃₂Ni₁₈", "nominal_atomic_percent": {"Nb": 32.0, "Ni": 18.0, "W": 50.0}, "how_its_cells_were_made": "The learned potential PET-MAD-S 1.6 cooled 6 melts of about 100 atoms (starting temperature 2500 to 2900 K) at 20 to 23 K/ps, with its pressure corrected to DFT's, to 45% of their starting temperature, and then to 300 K in a few ps. VASP, in r²SCAN at one k-point, without spin, then relaxed each glass's atoms and volume at 0 K. So fast a quench leaves more disorder than a real glass has, and the composition may really crystallise or unmix.", "cells": 6, "density": {"method": "The volume that VASP's r²SCAN gave after the learned potential's quench.", "known_error": "Against 31 measured amorphous metals it was 3% high on average, and its root-mean-square error in a change was 9%.", "g_per_cm3": 13.7}, "resistivity": {"method": "Calculated by the Kubo–Greenwood formula, in r²SCAN without spin, by our plane-wave PAW DFT code, at 500 eV on a shifted 3×3×3 mesh. The formula's delta function is broadened to a half-width of 0.1 eV at 1/e of its height. The cells' conductivities are averaged over the axes and then over the cells. The structure is VASP's relaxed one, with no thermal motion, so the temperature enters only by the Fermi function. Spin–orbit coupling, localisation beyond the cell, and a real sample's impurities, voids and surfaces are left out.", "known_error": "It narrowly missed our bar on 93 measured amorphous metals with under 40% of Mn, Fe and Co. It was about 10% low on average, and the root-mean-square error of the logarithm was 26% (32% among films), against 53% for one constant. By a split made afterwards, the 71 that are based on transition metals give 21% against 28%, with 83% of clearly different pairs in the right order, where our bar is 85%. All ten that measure over 300 µΩ cm came out at 0.4 to 0.7 of that. Only one of the 93 held nitrogen, and none was a boride or phosphide of an early transition metal.", "numerical_tests": "In tests on other cells, a 4×4×4 mesh moved seven resistivities by −2 to +7%. In PBEsol, 200 atoms moved three glasses' by about 1%, and raised a better conductor's by 19%. Our own sum on VASP's matrix elements agreed within 3% in three cells, in r²SCAN and PBEsol.", "cautions": ["Some of these results are doubtful; see the notes after them."], "at_300_k_microohm_cm": 131.0, "its_standard_error_over_the_cells": 3.0, "by_cell_microohm_cm": {"1": 138.0, "2": 124.0, "3": 129.0, "4": 128.0, "5": 127.0, "6": 143.0}, "at_other_broadenings_microohm_cm": {"0.05 eV": 135.0, "0.2 eV": 127.0, "0.4 eV": 124.0}, "notes_on_the_results": {"cautions": ["In cell 5, Bragg reflections are stronger than in most of our glasses, and such partial order can lower the resistivity.", "In cells 3 and 6, the program found no broadening at which the conductivity is level at 300 K.", "Among the checked alloys that were calculated at 100 to 200 µΩ cm, one constant did as well as this method (22%), so a small difference from another such alloy may not be real."]}}, "thermal_conductivity": {"method": "The electrons' part is from the same Kubo–Greenwood sums, in r²SCAN without spin, by our plane-wave PAW DFT code. The vibrations' part is by the harmonic theory of Allen and Feldman, in r²SCAN without spin, by our plane-wave PAW DFT code. That relaxed the atoms of cells 1 and 2 again, and found the force constants by perturbation theory, at 500 eV and Γ with the levels smeared by 0.2 eV. They were interpolated to 4×4×4 wavevectors, and the theory's delta function was given a standard deviation of 0.49 to 0.5 meV. The structure is frozen at every temperature. Anharmonicity and the long free paths of sound waves are left out.", "known_error": "It failed our check on 17 totals from laboratories, with a root-mean-square error of the logarithm of 44%, against 42% for a guess from one resistivity for all. Without one paper's three Fe–Sn films, whose values are indirect, those are 27 and 39%. By a split made afterwards, the seven non-magnetic ones, all bulk glasses of Zr or Pd, give 9 and 15%, but are too few to judge by. The electrons' part has the resistivity's error. In five non-magnetic glasses the vibrations' part was 0.4 to 0.8 of what the measured total leaves after the Wiedemann–Franz law. Only room temperature was compared.", "cautions": ["Some of these results are doubtful; see the notes after them."], "total_at_300_k_w_per_m_k": 6.25, "electrons_part_at_300_k_w_per_m_k": 5.66, "their_lorenz_number_v2_per_k2": 2.47e-08, "vibrations_part_at_300_k_w_per_m_k": 0.6, "total_by_temperature_w_per_m_k": {"100 K": 2.34, "150 K": 3.35, "200 K": 4.33, "250 K": 5.29, "300 K": 6.25, "400 K": 8.18, "500 K": 10.1, "600 K": 12.1}, "notes_on_the_results": {"cautions": ["In cell 1, some interpolated modes away from Γ are imaginary, and are left out."]}}, "thermopower": {"method": "The same Kubo–Greenwood sums, in r²SCAN without spin, by our plane-wave PAW DFT code.", "known_error": "It isn't converged in the mesh or the broadening, and halving or doubling that flipped its sign in about a third of 270 alloys. In three papers' nine glasses, eight of them based on Ca or Ga, its sign was right, and its root-mean-square error was 4 µV/K, against 6 for guessing zero. It didn't follow their changes with composition.", "at_300_k_microvolt_per_k": 0.8, "its_standard_error_over_the_cells": 2.0, "at_other_broadenings_microvolt_per_k": {"0.05 eV": 3.7, "0.2 eV": 1.4}}, "density_of_states": {"method": "Our sums over the same levels, in r²SCAN without spin, by our plane-wave PAW DFT code, each broadened by exp(−x²/s²) with s = 0.15 eV, and counting both spins.", "known_error": "It wasn't checked against measurements. A measured Sommerfeld coefficient is larger than the bare one, by the electrons' coupling to vibrations and spins.", "at_the_fermi_level_per_ev_and_atom": 0.81, "bare_sommerfeld_coefficient_mj_per_k2_and_mole_of_atoms": 1.9, "by_depth_below_the_fermi_level_per_ev_and_atom": {"0.5 eV": 0.99, "1 eV": 1.13, "1.5 eV": 1.27, "2 eV": 1.42, "2.5 eV": 1.54, "3 eV": 1.5, "3.5 eV": 1.11, "4 eV": 0.9, "4.5 eV": 0.85, "5 eV": 0.73, "5.5 eV": 0.35, "6 eV": 0.18, "6.5 eV": 0.15, "7 eV": 0.09, "7.5 eV": 0.09, "8 eV": 0.05}}, "thermodynamics": {"method": "Our harmonic sums over the modes of cells 1 and 2, in r²SCAN without spin, by our plane-wave PAW DFT code, at constant volume and with no part for electrons or spins.", "known_error": "They weren't checked against measurements. They leave out anharmonicity, expansion, the glass transition and the configurational entropy.", "heat_capacity_j_per_g_k": {"100 K": 0.127, "150 K": 0.156, "200 K": 0.169, "250 K": 0.175, "300 K": 0.179, "400 K": 0.183, "500 K": 0.185, "600 K": 0.186}, "vibrational_entropy_at_300_k_j_per_k_and_mole_of_atoms": 35.8, "zero_point_energy_mev_per_atom": 28.4}, "run_times": ["r²SCAN ground state and Kubo–Greenwood sums in our DFT code, 6 runs (100 atoms): 328 to 367 s each on 16 vCPUs (AMD EPYC).", "r²SCAN relaxation, perturbation theory and Allen–Feldman sums in our DFT code, 2 runs (100 atoms): 828 to 885 s each on 16 vCPUs (AMD EPYC)."]}